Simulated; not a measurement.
{"formula": "MnGaAm3S7", "space_group": "P6_3", "property": "magnetic ground state among collinear orders", "method": {"name": "r²SCAN", "program": "dft", "known_error": "On compounds of Ce, Yb and the actinides in our tests, it told rightly whether a magnet has a net moment or is an antiferromagnet in 29 of 41, and gave moments to 30 of 43 that have no magnetic order."}, "notes": ["The moments are spins alone, and a site's is that within a sphere whose radius is about 0.4 of its atom's shortest bond.", "A label such as S1 counts that element's sites, in the structure's order.", "The values with spin–orbit coupling rest on a further run, with no atom moved and the spins started along c. All the others leave it out.", "The polarisation is averaged over about 0.1 eV.", "Nearly all the compounds of Am from which the hull is built are copies of like elements' compounds, so a missing competing phase is likelier than usual.", "A partly filled 5f shell has several states in r²SCAN, and a calculation can end in one that is up to 0.1 eV per atom above the lowest, with another gap and another ranking of the magnetic orders. In our tests against measurement, r²SCAN bound trivalent americium too weakly, by about 0.8 eV for each Am atom, and tetravalent by 0.4. So it can make americium divalent where it really isn't.", "The moments on americium are the spins alone, without the orbital moment. In trivalent americium, the usual kind, the orbital moment cancels the spin, so americium may really have no moment.", "Without a U, r²SCAN can turn an insulating sulfide or selenide with moments into a metal, as r²SCAN did GaV₄S₈ in our tests, though most such metals had no gap in HSE06 either.", "r²SCAN can give a metal moments that are too large, or that the real one lacks, and can choose the wrong order."], "caution": "Some of these results are doubtful; see the notes after them.", "structure": {"cell": {"a": 9.897, "c": 6.204}, "sites": [["Mn", "2a", 0, 0, 0], ["Ga", "2b", "1/3", "2/3", 0.1061], ["Am", "6c", 0.1438, 0.3794, 0.6797], ["S", "2b", "1/3", "2/3", 0.4696], ["S", "6c", 0.0947, 0.2312, 0.2632], ["S", "6c", 0.0942, 0.5766, 0.9555]], "relaxed_in": "r²SCAN", "starting_structure": "a guess, made by putting other elements into another crystal's structure, with its cell estimated from like compounds, by learned potentials and a fit to DFT's volumes"}, "values": {"magnetic_order": "ferrimagnetic", "kind_of_order_is_decided_in_this_method": true, "net_moment_μB_per_formula_unit": 18.0, "magnetisation_T": 0.8, "site_moments_μB": {"Mn": [3.76, -4.18], "Am": 5.96, "S1": -0.08, "S2": -0.11, "S3": -0.07}, "spin_polarisation_at_fermi_level_percent": 99, "whole_band_gap_of_the_insulating_spin_eV": 1.67, "with_spin_orbit": {"sizes_of_spin_moments_μB": {"Mn": {"from": 3.8, "to": 4.17}, "Am": 5.75}, "net_spin_moment_μB_per_formula_unit": 17.53}, "without_it_on_the_same_k_points": {"sizes_of_spin_moments_μB": {"Mn": {"from": 3.76, "to": 4.18}, "Am": 5.96}, "net_spin_moment_μB_per_formula_unit": 18.0}, "list_of_orders": [{"order": "parallel spins", "energy_meV_per_magnetic_atom": 0}, {"order": "the ground state's order (spins opposed in all of the Mn–Mn pairs at 3.11 Å, half of the Am–Mn pairs at 3.49 Å, none of the Am–Am pairs at 4.32 Å, half of the Am–Mn pairs at 5.37 Å and none of the Am–Am pairs at 5.49 Å)", "energy_meV_per_magnetic_atom": 5.4}, {"order": "spins opposed in all of the Mn–Mn pairs at 3.11 Å, all of the Am–Mn pairs at 3.49 Å, none of the Am–Am pairs at 4.32 Å, none of the Am–Mn pairs at 5.37 Å and all of the Am–Am pairs at 5.49 Å", "energy_meV_per_magnetic_atom": 10.6}, {"order": "Am opposed to Mn (spins opposed in none of the Mn–Mn pairs at 3.11 Å, all of the Am–Mn pairs at 3.49 Å, none of the Am–Am pairs at 4.32 Å, all of the Am–Mn pairs at 5.37 Å and none of the Am–Am pairs at 5.49 Å)", "energy_meV_per_magnetic_atom": 37}]}, "ground_state": {"method": "r²SCAN", "program": "dft", "energy_above_hull_meV_per_atom": 14}, "notes_on_the_results": {"notes": ["By their coarse meshes of k-points, the list's energies can be several meV off.", "Spins are opposed in all of the Mn–Mn pairs at 3.10 Å and in half of the Am–Mn pairs at 3.47 Å. The pairs that S bridges at over 140° are Am–S–Mn at 5.34 Å (156°), half opposed; and Am–S–Am at 5.50 Å (145°) and 5.69 Å (155°), all parallel.", "This is the lowest state found from 11 collinear starts. The list's distances and energies, per Mn or Am atom, are from rougher runs with fewer k-points, on the structure relaxed from parallel spins. With the two compared states relaxed and with the full k-points, this state lies 4.5 meV per Mn or Am atom below parallel spins. The list leaves out further states, from +13.0 up.", "In its magnetic order, a distortion shifts atoms by up to 0.05 Å, which is averaged out in the structure that is given. Before that averaging, half of Am has 7 S at 2.82 to 2.98 Å and half has 7 S at 2.80 to 2.98 Å; half of Mn has 6 S (3 at 2.51 and 3 at 2.61 Å) and half has 6 S (3 at 2.44 and 3 at 2.55 Å).", "It is a half-metal, with its gap in the minority spin. r²SCAN puts the filled 5f levels of americium too high and the empty ones too low, which can close a gap, and then makes its magnetic order and spin polarisation unreliable.", "Spin–orbit coupling takes the ground state's density of states at the Fermi level from 0.47 to 0.77 per eV per atom. So large a change may come from a sharp peak, and is then unreliable."]}}